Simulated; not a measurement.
{"formula": "Pt8InAl2", "space_group": "C2/m", "property": "electric field gradients and quadrupole couplings", "method": {"name": "r²SCAN", "program": "dft", "known_error": "These runs use's own PAW data, which differ from the ground state's."}, "notes": ["The gradients are for atoms at rest. Vzz is the tensor's principal value of largest size. A coupling is the size of eQVzz/h, for the isotope's tabulated quadrupole moment Q (Stone, IAEA, INDC(NDS)-0833, 2021). A site's number counts its element's sites in the structure's order.", "Spin–orbit coupling is left out, which can move the gradients at and beside Pt and In. In our tests it moved some heavy elements' by next to nothing, and Bi's in Bi₂Se₃ by over half."], "caution": "Some of these results are doubtful; see the notes after them.", "values": {"sites": {"Pt1": {"Vzz_1e21_V_per_m2": 9.58, "asymmetry": 0.45, "Vzz_axis": "at 49° to its shortest bond (to Al)"}, "Pt2": {"Vzz_1e21_V_per_m2": 5.62, "asymmetry": 0.35, "Vzz_axis": "at 43° to its shortest bond (to Al)"}, "Pt3": {"Vzz_1e21_V_per_m2": 15.3, "asymmetry": 0.76, "Vzz_axis": "at 44° to its shortest bond (to Al)"}, "Pt4": {"Vzz_1e21_V_per_m2": 7.47, "asymmetry": 0.16, "Vzz_axis": "at 46° to its shortest bond (to Al)"}, "In": {"Vzz_1e21_V_per_m2": -11.2, "asymmetry": 0.04, "isotope": "115In", "quadrupole_coupling_size_MHz": 209, "highest_NQR_line_MHz": 34.9}, "Al": {"Vzz_1e21_V_per_m2": -1.55, "asymmetry": 0.6, "isotope": "27Al", "quadrupole_coupling_size_MHz": 5.5, "highest_NQR_line_MHz": 1.56}}}, "structure": {"cell": {"a": 14.016, "b": 3.998, "c": 6.35, "beta": 107.71}, "sites": [["Pt", "4i", 0.101, 0, 0.4734], ["Pt", "4i", 0.1795, 0, 0.9335], ["Pt", "4i", 0.3435, 0, 0.7684], ["Pt", "4i", 0.4549, 0, 0.2766], ["In", "2a", 0, 0, 0], ["Al", "4i", 0.28, 0, 0.3434]], "relaxed_in": "r²SCAN", "starting_structure": "a calculated one from the Alexandria database"}, "ground_state": {"method": "r²SCAN", "program": "dft", "energy_above_hull_meV_per_atom": 81, "magnetic_order": "none"}, "notes_on_the_results": {"notes": ["By Löwdin's projections in the DFT code, Pt1's d orbitals hold 9.06 electrons, and dxy + dx²−y² − (dxz + dyz)/2 − dz² is −0.03, with z along the axis of Vzz; Pt3's d orbitals hold 9.09 electrons, and dxy + dx²−y² − (dxz + dyz)/2 − dz² is −0.04, with z along the axis of Vzz; Pt4's d orbitals hold 9.06 electrons, and dxy + dx²−y² − (dxz + dyz)/2 − dz² is 0.00, with z along the axis of Vzz. These counts move charge from anions to cations, so they compare only between sites with like neighbours, and to about 0.03 electron. A positive imbalance makes Vzz more positive, but uneven p orbitals, which aren't counted, often outweigh it.", "The gradient at Pt1, Pt2, Pt3 and Pt4 is what is left of large parts that cancel.", "At In and Al, a coarser mesh of k-points may change the gradient by up to a quarter, or by 0.04 × 10²¹ V/m² where it is small.", "We haven't compared a gradient at Pt1, Pt2, Pt3 and Pt4 with measurement, so the known error doesn't cover it."]}, "run_times": {"this_property": ["r²SCAN single point with electric field gradients (11 atoms, 1,250 k-points): 41 s on 16 vCPUs (Intel Xeon).", "r²SCAN single point with electric field gradients on a coarser k-mesh as a check (11 atoms, 560 k-points): 1.8 min on 4 vCPUs (Intel Xeon).", "r²SCAN single point (11 atoms, 560 k-points): 22 s on 16 vCPUs (Intel Xeon).", "Together these used 24 vCPU-minutes."]}}